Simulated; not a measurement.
{"formula": "YHf3Ir2", "space_group": "Pmc2_1", "property": "relaxed structure and formation energy", "method": {"name": "r²SCAN", "program": "dft", "known_error": "On alloys and other crystals with few anions or none in our tests, it missed measured formation enthalpies by 0.05 eV per atom and volumes by 1.5% on average. Its competing phases and elements may have used any of our builds. Put on one zero, their energies agreed within 0.13 meV per atom in nine of ten, but about one magnetic run in fifty ended in another state."}, "notes": ["A learned potential took the relaxation's first steps, and DFT finished it. No distortion of lower symmetry was looked for, except any that an order of spins or orbitals brings, so the crystal may be unstable against one.", "The values with spin–orbit coupling rest on a further run, with no atom moved. All the others leave it out.", "The hull is built from a list of measured and predicted phases of these elements, in the same method. Most of those were relaxed by a learned potential and then loosely by DFT, which in a few left the potential's cell as it was.", "In our tests the cohesive energies of 22 transition metals missed by 0.4 eV per atom on average, and a compound carries its elements' errors in proportion.", "The states at the Fermi level are averaged over about 0.1 eV.", "A label such as Hf1 counts that element's sites, in the structure's order.", "The formation energy is relative to hcp Y (ferromagnetic in r²SCAN, unlike the real metal; the moments lower that metal by about 40 meV per Y atom), hcp Hf and fcc Ir.", "Our list of phases has no other structure of this formula, so none was compared."], "structure": {"cell": {"a": 4.527, "b": 8.2, "c": 6.753}, "sites": [["Y", "2a", 0, 0.0719, 0], ["Hf", "2a", 0, 0.3343, 0.3645], ["Hf", "2b", 0.5, 0.1796, 0.6558], ["Hf", "2b", 0.5, 0.4253, 0.0203], ["Ir", "2a", 0, 0.3469, 0.7562], ["Ir", "2b", 0.5, 0.17, 0.2661]], "relaxed_in": "r²SCAN", "before_relaxation": {"source": "a calculated one from the Alexandria database", "space_group": "Pmc2_1", "cell": {"a": 4.507, "b": 8.254, "c": 6.793}, "sites": [["Y", "2a", 0, 0.0715, 0], ["Hf", "2a", 0, 0.3343, 0.3642], ["Hf", "2b", 0.5, 0.1804, 0.6569], ["Hf", "2b", 0.5, 0.4242, 0.0205], ["Ir", "2a", 0, 0.348, 0.7567], ["Ir", "2b", 0.5, 0.1687, 0.2664]]}}, "values": {"formation_energy_eV_per_atom": -0.809, "energy_above_hull_meV_per_atom": 22, "cohesive_energy_eV_per_atom": 7.05, "band_gap_eV": 0.0, "states_at_fermi_level_per_eV_per_atom": 0.8, "unenhanced_sommerfeld_coefficient_mJ_per_K2_per_mol_of_atoms": 1.89, "density_g_per_cm3": 13.36, "volume_Å3_per_atom": 20.89, "magnetic_order": "none", "formation_energy_with_spin_orbit_eV_per_atom": -0.819, "band_gap_with_spin_orbit_eV": 0.0, "states_at_fermi_level_with_spin_orbit_per_eV_per_atom": 0.76, "dimensions_of_bonding": 3, "is_polar": true, "nearest_neighbours_Å": {"Hf–Ir": 2.63, "Y–Ir": 2.79}, "neighbours": {"Y": "5 Ir (1 at 2.79, 2 at 3.00 and 2 at 3.40 Å), 8 Hf at 3.24 to 3.68 Å and 2 Y at 3.58 Å", "Hf1": "4 Ir (1 at 2.65, 1 at 2.71 and 2 at 2.72 Å), 6 Hf (2 at 3.18, 2 at 3.26 and 2 at 3.33 Å) and 2 Y at 3.27 and 3.45 Å", "Hf2": "4 Ir (1 at 2.63, 2 at 2.73 and 1 at 2.96 Å), 4 Hf (1 at 3.18, 2 at 3.26 and 1 at 3.37 Å) and 4 Y (2 at 3.24 and 2 at 3.36 Å)", "Hf3": "5 Ir (1 at 2.67, 2 at 2.95 and 2 at 3.34 Å), 8 Hf at 3.18 to 3.59 Å and 2 Y at 3.68 Å", "Ir1": "8 Hf (6 at 2.65 to 2.95 and 2 at 3.34 Å) and 1 Y at 2.79 Å", "Ir2": "5 Hf at 2.63 to 2.96 Å and 4 Y (2 at 3.00 and 2 at 3.40 Å)"}, "lowest_mixture_of_other_formulas": [{"formula": "Hf2Ir", "space_group": "Pnma", "share_of_atoms": 0.5, "formation_energy_eV_per_atom": -0.812, "structure_is_from": "OQMD"}, {"formula": "YHfIr", "space_group": "Pnma", "share_of_atoms": 0.5, "formation_energy_eV_per_atom": -0.851, "structure_is_by_analogy": true}], "energy_above_that_mixture_meV_per_atom": 22}, "notes_on_the_results": {"notes": ["The relaxed crystal is itself among the listed phases, one from Alexandria.", "No lower state came from starting with parallel or opposed spins."]}, "run_times": {"relaxation_and_ground_state": ["The learned potential PET-MAD, first guess at the structure, which DFT may not use (12 atoms): 13 s on 4 vCPUs (AMD EPYC).", "r²SCAN single point, 8 runs (12 atoms): from 20 s (144 k-points, light settings) to 78 s (144 k-points, spin-polarised, light settings) on 4 vCPUs (AMD EPYC), summing to 7.7 min.", "r²SCAN single point, 5 runs (12 atoms): from 13 s (360 k-points) to 24 s (144 k-points, spin-polarised, light settings) on 16 vCPUs (AMD EPYC), summing to 1.7 min.", "r²SCAN relaxation, 2 runs (12 atoms): 25 s (144 k-points, 6 steps) and 41 s (360 k-points, 5 steps) on 16 vCPUs (AMD EPYC).", "r²SCAN single point with band energies (12 atoms, 200 k-points, bands at 176 k-points): 30 s on 16 vCPUs (AMD EPYC).", "r²SCAN single point with density of states (12 atoms, 108 k-points, 864-point k-mesh for the density of states): 25 s on 16 vCPUs (AMD EPYC).", "r²SCAN+SOC single point with density of states (12 atoms, 108 k-points, 864-point k-mesh for the density of states): 79 s on 16 vCPUs (AMD EPYC).", "Together these used 1.9 vCPU-hours."]}}